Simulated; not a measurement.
{"material": "amorphous SiO₂/largely crystalline HfO₂ with an oxide layer of 75% Sn and 25% Nb", "family": "dipole layers between amorphous silica and largely crystalline hafnia", "design": {"dopant": "Sn", "codopant": "Nb", "share": 25}, "added_cations_1e14_per_cm2": {"Nb": 1.81, "Sn": 5.44}, "method": "Learned potentials made this structure. NEP89 quenched the two films, and PET-MAD relaxed them, and then, with every mass set to 25 u, melted the middle of the stack at 5000 K, held it at 3200 K for 4.5 ps, cooled it to 1400 K in 9 ps and then to 100 K, and relaxed it. r²SCAN at 500 eV (PAW, Γ point, dipole correction) then relaxed it for up to 12 steps, towards 0.12 eV/Å. Atoms tagged 0 stayed where the potentials put them, and those tagged 2 moved as one body. The undoped stacks' and crystalline oxides' values were calculated beforehand in the DFT code, with the same PAW files. A threshold shift is the vacuum step of a blank, which is the same stack with a layer of HfO₂, less this stack's.", "check_against_measurements": "This method missed its check: for six elements, differences between mean shifts were 0.32 V off, where 0.25 was allowed and predicting no change gives 0.44. That supports a large change's direction, and not its size. The other quantities are unchecked. No measured shift was compared for Nb. No measured shift was compared for Sn.", "limits": "There is no silicon channel, gate metal or fixed charge, and the layer was put at the interface by hand. The potentials have no explicit long-range electrostatics. PET-MAD's energies favour large dipoles more than r²SCAN's do, so it probably exaggerates differences between layers. The slab's free faces can set its gap. The melt's height is fixed by an assumed volume for each oxide, which the added thickness mostly repeats.", "note": "This is one small glass. Its step scatters from glass to glass by 0.6 to 1.2 V, depending on the layer, so only the mean of many is a prediction. A state's shares are as the DFT code divides it among the atoms, and another division would give other shares.", "zero_of_the_shifts": "The blank only adds HfO₂ to HfO₂, which should shift nothing, yet its vacuum step lies 0.26 ± 0.05 V from that of the stack with no layer, for an unknown cause. So the zero of these shifts is unsure by about that much, and those from the blank were mostly more negative than the measured ones. This layer's mean shift is negative from the blank and positive from the stack with no layer, so the calculation doesn't show which way it moves a threshold.", "threshold_shift_of_all_cells_V": {"mean": -0.129, "standard_error": 0.076, "cells": 112, "mean_from_the_stack_with_no_layer": 0.129}, "left_out_of_the_mean_because": "the gap was under 0.2 eV", "r2SCAN": {"vacuum_step_hafnia_less_silica_eV": -0.701, "slab_gap_eV": 0.013, "highest_filled_state_shares": {"O": 0.72, "Si": 0.01, "Hf": 0.02, "Nb": 0.0, "Sn": 0.25}, "lowest_empty_state_shares": {"O": 0.83, "Si": 0.01, "Hf": 0.02, "Nb": 0.0, "Sn": 0.14}, "threshold_shift_V": 0.154, "largest_force_left_eV_per_angstrom": 0.118, "dopants": {"Nb": {"effective_coordination_number": 4.71, "oxygen_bond_angstrom": 1.924, "share_of_its_oxygens_on_Si": 0.3, "share_of_its_oxygens_on_Hf": 0.5}, "Sn": {"effective_coordination_number": 4.16, "oxygen_bond_angstrom": 1.994, "share_of_its_oxygens_on_Si": 0.23, "share_of_its_oxygens_on_Hf": 0.55}}, "Si_O_Si_bridges": 44, "oxygens_on_one_Si": 8, "O_O_bonds": 0}, "structure_from_the_learned_potentials": {"cell_angstrom": [10.5, 10.5, 30.0], "elements": "O O Si Si O O O O O Si O O O Si Si Si O O Si O Si O O Si O Si O Si O O O O O O O Si Si O Si O Si Si Si O O O Si Si O Si O O O O Si O O Si O O O O O O Si O O O O O Si O Hf O O O O Hf Hf Hf O O O O O Hf O Hf O Hf O O O O Hf Hf O O Hf O O O Hf Hf Hf O O O O Hf O O Hf O O Hf Hf O O O O O O O O Hf O Hf O O O O Hf O O O Hf Hf O Hf O O Hf O O O O O O O O O Nb Sn O Sn Sn O Sn O Sn O Sn O O O O Nb O", "tags": "0101110001010011111010110011101101100000001000010100000110111011010100112212122211112121211122221212111212221122211211221221111211121221222112121111111111111111111111111", "positions_angstrom": [[4.548, 9.423, 6.511], [9.932, 3.53, 9.499], [1.286, 8.733, 9.12], [0.709, 2.636, 9.943], [4.095, 1.03, 13.466], [3.558, 0.655, 10.785], [8.358, 1.677, 8.681], [8.595, 7.397, 7.974], [8.01, 4.345, 7.786], [4.978, 6.144, 10.408], [7.079, 8.586, 6.021], [0.572, 1.634, 11.192], [4.397, 6.359, 8.898], [4.321, 5.8, 7.401], [5.81, 8.448, 12.438], [3.508, 0.057, 12.31], [8.884, 8.494, 10.306], [7.875, 3.446, 11.252], [8.912, 6.248, 13.364], [0.946, 1.65, 8.663], [9.354, 7.24, 9.409], [2.76, 8.645, 8.432], [5.929, 1.335, 9.918], [3.654, 0.629, 15.011], [8.089, 6.135, 5.795], [7.242, 4.876, 6.442], [7.147, 9.324, 12.05], [4.372, 1.799, 9.998], [4.398, 9.261, 12.347], [6.336, 0.711, 5.539], [5.563, 7.374, 11.215], [3.693, 5.538, 11.208], [6.229, 2.314, 7.578], [1.267, 8.807, 19.064], [2.443, 3.876, 12.842], [0.662, 1.818, 7.052], [0.393, 9.435, 6.445], [3.767, 2.085, 8.513], [6.037, 2.273, 5.981], [2.039, 2.406, 6.476], [8.977, 3.139, 8.25], [6.831, 1.205, 8.579], [0.703, 0.073, 11.619], [0.237, 0.528, 6.146], [6.647, 10.227, 7.958], [4.456, 2.57, 5.84], [3.451, 2.866, 7.095], [8.706, 8.942, 11.863], [1.895, 8.942, 6.003], [3.026, 4.072, 11.372], [9.952, 2.892, 6.967], [6.951, 3.549, 5.469], [3.434, 4.455, 7.378], [9.718, 8.455, 5.852], [8.378, 7.651, 6.387], [4.281, 3.084, 10.975], [1.879, 3.71, 10.263], [3.227, 8.516, 6.858], [9.744, 10.16, 12.138], [10.195, 5.3, 13.266], [7.8, 1.763, 13.81], [3.613, 6.975, 6.531], [4.924, 1.074, 15.934], [6.261, 5.172, 10.231], [6.135, 9.835, 6.46], [8.847, 5.872, 10.111], [0.512, 7.299, 9.296], [0.477, 8.77, 15.554], [0.296, 9.447, 8.058], [5.799, 5.492, 6.835], [7.729, 5.014, 10.934], [1.232, 9.581, 10.456], [1.43, 0.219, 23.001], [5.265, 8.973, 22.522], [8.718, 2.08, 18.952], [0.062, 0.223, 24.474], [6.336, 5.352, 18.827], [9.267, 1.969, 24.101], [1.429, 7.219, 23.0], [9.267, 8.967, 24.104], [3.687, 5.453, 18.934], [2.331, 1.497, 15.331], [3.87, 0.064, 20.751], [3.822, 8.969, 18.774], [5.31, 7.222, 24.48], [7.545, 7.066, 18.705], [8.122, 0.219, 24.53], [5.053, 5.474, 20.414], [2.542, 1.969, 22.718], [10.226, 5.6, 20.321], [3.898, 3.672, 20.631], [3.386, 1.772, 18.952], [0.063, 7.222, 24.475], [8.122, 3.72, 24.528], [4.014, 8.968, 24.105], [6.679, 7.219, 23.006], [6.441, 7.098, 20.821], [0.015, 5.475, 22.517], [9.644, 9.606, 16.68], [7.79, 1.969, 22.718], [9.438, 9.787, 18.671], [0.792, 2.663, 18.421], [7.668, 3.784, 19.292], [1.43, 3.719, 23.0], [5.123, 8.894, 20.375], [8.121, 7.218, 24.531], [5.31, 0.221, 24.479], [7.791, 5.47, 22.717], [0.822, 3.7, 15.606], [4.824, 1.856, 20.504], [7.793, 8.968, 22.718], [5.311, 3.721, 24.48], [4.014, 5.468, 24.106], [1.095, 7.18, 20.927], [1.202, 3.598, 20.844], [4.015, 1.968, 24.107], [7.718, 0.29, 19.251], [9.12, 7.408, 20.137], [0.015, 8.973, 22.518], [5.264, 5.474, 22.523], [3.922, 7.236, 20.657], [0.062, 3.72, 24.473], [2.869, 3.72, 24.528], [3.254, 3.519, 17.129], [6.737, 8.946, 19.115], [10.251, 2.067, 20.364], [6.45, 3.746, 20.916], [6.679, 0.218, 23.007], [6.367, 0.333, 20.857], [6.779, 3.083, 16.422], [8.827, 5.361, 18.764], [2.87, 0.219, 24.529], [2.517, 7.157, 19.101], [0.015, 1.974, 22.516], [2.543, 8.969, 22.714], [9.109, 0.305, 20.833], [9.266, 5.469, 24.102], [6.678, 3.72, 23.006], [5.263, 1.974, 22.522], [2.475, 3.842, 19.109], [8.298, 6.342, 14.854], [2.869, 7.219, 24.528], [10.286, 9.046, 20.39], [2.542, 5.469, 22.716], [1.383, 0.32, 17.42], [8.147, 9.552, 15.184], [6.26, 7.326, 16.892], [1.167, 5.487, 18.968], [2.59, 7.091, 17.132], [9.151, 3.812, 20.729], [2.337, 6.584, 14.209], [1.916, 10.388, 12.683], [7.304, 7.838, 15.516], [4.978, 2.618, 17.179], [6.094, 7.908, 13.936], [6.629, 3.124, 12.906], [2.484, 10.456, 19.131], [7.508, 0.255, 17.241], [7.65, 1.393, 15.692], [9.77, 1.258, 16.092], [2.272, 8.048, 15.527], [3.478, 9.53, 15.112], [1.393, 4.89, 14.171], [6.041, 2.156, 18.861], [7.686, 5.676, 12.436], [1.148, 0.401, 20.674], [8.671, 7.847, 17.104], [0.96, 2.031, 16.591], [9.208, 7.747, 12.824]]}, "structure_after_r2SCAN": {"cell_angstrom": [10.5, 10.5, 30.0], "elements": "O O Si Si O O O O O Si O O O Si Si Si O O Si O Si O O Si O Si O Si O O O O O O O Si Si O Si O Si Si Si O O O Si Si O Si O O O O Si O O Si O O O O O O Si O O O O O Si O Hf O O O O Hf Hf Hf O O O O O Hf O Hf O Hf O O O O Hf Hf O O Hf O O O Hf Hf Hf O O O O Hf O O Hf O O Hf Hf O O O O O O O O Hf O Hf O O O O Hf O O O Hf Hf O Hf O O Hf O O O O O O O O O Nb Sn O Sn Sn O Sn O Sn O Sn O O O O Nb O", "tags": "0101110001010011111010110011101101100000001000010100000110111011010100112212122211112121211122221212111212221122211211221221111211121221222112121111111111111111111111111", "positions_angstrom": [[4.548, 9.423, 6.511], [9.94, 3.542, 9.496], [1.286, 8.733, 9.12], [0.703, 2.625, 9.944], [4.129, 1.168, 13.411], [3.523, 0.714, 10.78], [8.358, 1.677, 8.681], [8.595, 7.397, 7.974], [8.01, 4.345, 7.786], [4.957, 6.174, 10.399], [7.079, 8.586, 6.021], [0.502, 1.615, 11.181], [4.397, 6.359, 8.898], [4.321, 5.8, 7.401], [5.779, 8.509, 12.395], [3.497, 0.148, 12.31], [8.88, 8.517, 10.297], [7.846, 3.429, 11.077], [8.821, 6.208, 13.405], [0.946, 1.65, 8.663], [9.359, 7.263, 9.401], [2.76, 8.645, 8.432], [5.93, 1.362, 9.925], [3.623, 0.822, 14.964], [8.089, 6.135, 5.795], [7.242, 4.876, 6.442], [7.124, 9.37, 12.014], [4.367, 1.832, 9.996], [4.403, 9.336, 12.318], [6.336, 0.711, 5.539], [5.544, 7.432, 11.198], [3.69, 5.562, 11.207], [6.229, 2.314, 7.578], [1.473, 9.184, 19.009], [2.441, 3.969, 12.872], [0.662, 1.818, 7.052], [0.393, 9.435, 6.445], [3.767, 2.085, 8.513], [6.037, 2.273, 5.981], [2.039, 2.406, 6.476], [8.977, 3.139, 8.25], [6.831, 1.205, 8.579], [0.695, 0.067, 11.621], [0.237, 0.528, 6.146], [6.647, 10.227, 7.958], [4.456, 2.57, 5.84], [3.451, 2.866, 7.095], [8.682, 8.938, 11.85], [1.895, 8.942, 6.003], [3.028, 4.098, 11.388], [9.952, 2.892, 6.967], [6.951, 3.549, 5.469], [3.434, 4.455, 7.378], [9.718, 8.455, 5.852], [8.378, 7.651, 6.387], [4.312, 3.118, 11.007], [1.898, 3.668, 10.294], [3.227, 8.516, 6.858], [9.758, 10.097, 12.178], [10.135, 5.301, 13.314], [7.772, 1.666, 13.533], [3.613, 6.975, 6.531], [4.863, 1.126, 15.966], [6.245, 5.21, 10.235], [6.135, 9.835, 6.46], [8.845, 5.906, 10.137], [0.512, 7.299, 9.296], [0.43, 9.034, 15.447], [0.296, 9.447, 8.058], [5.799, 5.492, 6.835], [7.715, 5.039, 10.89], [1.239, 9.568, 10.466], [1.628, 0.562, 22.927], [5.462, 9.316, 22.448], [8.946, 2.396, 18.88], [0.259, 0.566, 24.4], [6.545, 5.657, 18.808], [9.465, 2.311, 24.027], [1.627, 7.562, 22.926], [9.465, 9.31, 24.03], [3.886, 5.841, 18.827], [2.361, 1.807, 15.209], [4.094, 0.451, 20.649], [4.018, 9.292, 18.71], [5.508, 7.565, 24.406], [7.717, 7.365, 18.72], [8.319, 0.561, 24.455], [5.22, 5.802, 20.354], [2.739, 2.312, 22.643], [10.446, 5.886, 20.273], [4.055, 3.993, 20.46], [3.726, 2.074, 18.729], [0.26, 7.565, 24.4], [8.319, 4.062, 24.454], [4.212, 9.31, 24.031], [6.876, 7.562, 22.932], [6.619, 7.43, 20.734], [0.212, 5.818, 22.442], [9.558, 9.783, 16.583], [7.987, 2.312, 22.643], [9.571, 9.99, 18.57], [1.008, 2.936, 18.336], [7.887, 4.087, 19.272], [1.627, 4.062, 22.926], [5.313, 9.231, 20.315], [8.319, 7.561, 24.456], [5.508, 0.564, 24.404], [7.988, 5.813, 22.642], [0.872, 3.954, 15.673], [5.093, 2.246, 20.405], [7.99, 9.311, 22.644], [5.508, 4.064, 24.406], [4.211, 5.811, 24.032], [1.289, 7.507, 20.825], [1.376, 3.989, 20.726], [4.212, 2.311, 24.032], [7.933, 0.608, 19.183], [9.307, 7.707, 20.095], [0.213, 9.316, 22.443], [5.461, 5.817, 22.448], [4.108, 7.57, 20.597], [0.259, 4.063, 24.398], [3.067, 4.063, 24.454], [3.556, 3.96, 17.012], [6.918, 9.269, 19.058], [10.489, 2.424, 20.292], [6.593, 4.02, 20.84], [6.877, 0.561, 22.932], [6.59, 0.691, 20.767], [6.711, 3.113, 15.909], [9.036, 5.665, 18.721], [3.067, 0.562, 24.454], [2.688, 7.522, 19.046], [0.212, 2.317, 22.441], [2.741, 9.312, 22.64], [9.343, 0.61, 20.729], [9.464, 5.812, 24.028], [6.876, 4.062, 22.932], [5.461, 2.317, 22.448], [2.685, 4.19, 18.91], [8.18, 6.356, 14.878], [3.066, 7.562, 24.453], [10.486, 9.334, 20.322], [2.74, 5.812, 22.641], [1.632, 0.631, 17.337], [7.992, 9.725, 15.102], [6.23, 7.552, 16.877], [1.371, 5.821, 18.868], [2.661, 7.448, 17.051], [9.326, 4.122, 20.701], [2.223, 6.78, 14.125], [1.92, 10.458, 12.684], [7.225, 7.927, 15.47], [5.086, 2.76, 17.072], [6.034, 7.94, 13.889], [6.67, 3.041, 12.687], [2.716, 10.817, 19.037], [7.669, 0.528, 17.185], [7.661, 1.399, 15.464], [9.809, 1.417, 15.918], [2.194, 8.27, 15.412], [3.393, 9.731, 14.968], [1.395, 5.035, 14.155], [6.302, 2.542, 18.707], [7.649, 5.514, 12.471], [1.372, 0.775, 20.571], [8.678, 8.021, 16.979], [0.966, 2.207, 16.508], [9.054, 7.691, 12.803]]}, "run_times": ["melt and quench of 2 cells with the learned potential PET-MAD, 64 runs (169 atoms): 3,264 to 5,570 s each on 4 vCPUs (AMD EPYC, Intel Xeon).", "r²SCAN relaxation, 126 runs (169 atoms): 157 to 1,310 s each on 16 vCPUs (AMD EPYC, Intel Xeon).", "HSE06 single point, 3 runs (169 atoms): 434 to 859 s each on 16 vCPUs (AMD EPYC, Intel Xeon)."]}